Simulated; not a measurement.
{"formula": "SrBi4Fe4TiO15", "space_group": "Cm", "property": "band gap", "method": {"name": "HSE06, without phonons or spin–orbit coupling, but for the values that name the coupling", "program": "dft", "known_error": "In our tests on 44 magnetic insulators of 3d metals, HSE06 missed the measured gap, mostly an edge of absorption, by 0.7 eV on average, and was usually too wide."}, "notes": ["Whether the gap is direct is left open, since the calculated cell is nearly 5 copies of a smaller one, whose bands it folds together.", "Excitations within a partly filled d shell can absorb light far below this gap.", "That is with the moments along c, and is only an estimate, since a magnet's band edges may be other states in the two methods.", "The remaining notes are on the crystal's structure and ground state.", "r²SCAN+U can choose the wrong magnetic order, or give one to a crystal that really has none."], "caution": "The crystal's structure or ground state is in some doubt; see the notes after the results.", "structure": {"cell": {"a": 5.363, "b": 26.678, "c": 4.736, "beta": 92.77}, "sites": [["Sr", "2a", 0.0071, 0, -0.0858], ["Bi", "4b", 0.0333, 0.3996, 0.8565], ["Bi", "4b", 0.0328, 0.2009, 0.8597], ["Fe", "4b", -0.0173, 0.0988, 0.4375], ["Fe", "4b", 0.4782, 0.1998, 0.4329], ["Ti", "2a", 0.4802, 0, 0.441], ["O", "2a", 0.4925, 0, 0.0679], ["O", "4b", 0.2194, 0.152, 0.5638], ["O", "4b", 0.2226, 0.3514, 0.5663], ["O", "4b", 0.2288, 0.2502, 0.569], ["O", "4b", 0.2284, 0.4501, 0.5747], ["O", "4b", 0.2425, 0.05, 0.5405], ["O", "4b", 0.4342, 0.4023, 0.0481], ["O", "4b", 0.4435, 0.2011, 0.0427]], "relaxed_in": "r²SCAN+U (U = 2.5 eV on Fe and 1.4 eV on Ti)", "starting_structure": "a calculated one from the Materials Project"}, "values": {"band_gap_eV": 3.54, "gap_type": null, "least_direct_gap_eV": null, "band_gap_with_spin_orbit_eV": 3.31, "sizes_of_the_largest_moments_within_atomic_spheres_μB": {"Fe": 3.83, "O": 0.21}}, "ground_state": {"method": "r²SCAN+U", "program": "dft", "energy_above_hull_meV_per_atom": 23, "band_gap_eV": 2.8, "band_gap_with_spin_orbit_eV": 2.57, "magnetic_order": "antiferromagnetic"}, "notes_on_the_results": {"notes": ["The gap with spin–orbit coupling is HSE06's, less the 0.23 eV that the coupling takes from the gap in r²SCAN+U on this structure.", "The remaining notes are on the crystal's structure and ground state.", "The crystal's relaxation moved far from the starting structure."]}, "run_times": {"this_property": ["HSE06 single point with band energies (25 atoms, 27 k-points, bands at 9 k-points, spin-polarised): 2.1 min on 16 vCPUs (AMD EPYC)."]}}